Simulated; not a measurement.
{"formula": "NaBaP3O9", "space_group": "P2_12_12_1", "property": "the band gap in LAK, TASK, mTASK or HLE17, semilocal stand-ins for a hybrid", "method": {"name": "a meta-GGA made for gaps, starting from the crystal as relaxed in r²SCAN", "program": "VASP 6.6.1", "settings": {"functional": "HLE17"}, "run_in": "HLE17", "in_general": "Each meta-GGA is self-consistent on the ground state's structure and magnetic order, without spin–orbit coupling. Against measured gaps, our mean signed errors for s–p semiconductors and for insulators over 4.5 eV were: TASK +0.1 and −0.5 eV, mTASK +0.4 and +0.5, LAK −0.2 and −2.4, HLE17 −0.3 and −1.7, and r²SCAN −0.6 and −2.5. All were low for oxides with empty d shells, and TASK averaged −0.7 in oxides and fluorides. VASP gives the levels, and our own scripts find the band edges. Any check in GPAW calls Libxc through a wrapper of our own for LAK and HLE17, and makes some of its PAW files afresh.", "caveats": ["HLE17's authors scaled its exchange and correlation empirically, partly to match semiconductors' measured band gaps, and this crystal may have been among those used."]}, "structure": {"cell": {"a": 5.773, "b": 11.09, "c": 12.32}, "sites": [["Na", "4a", 0.102, 0.0245, 0.3647], ["Ba", "4a", 0.0965, 0.3925, 0.4176], ["P", "4a", 0.09, 0.2996, 0.6854], ["P", "4a", 0.1022, 0.6512, 0.6438], ["P", "4a", 0.115, 0.9121, 0.6292], ["O", "4a", 0.0106, 0.0611, 0.9275], ["O", "4a", 0.0218, 0.999, 0.5481], ["O", "4a", 0.0846, 0.1805, 0.7593], ["O", "4a", 0.0816, 0.4028, 0.7766], ["O", "4a", 0.1062, 0.7785, 0.58], ["O", "4a", 0.1224, 0.8038, 0.8846], ["O", "4a", 0.1576, 0.062, 0.1807], ["O", "4a", 0.169, 0.3741, 0.1943], ["O", "4a", 0.1845, 0.6931, 0.1271]], "relaxed_in": "r²SCAN", "starting_structure": "a measured one from the Crystallography Open Database"}, "values": {"band_gap_in_HLE17_in_eV": 6.73, "excess_of_the_least_direct_gap_over_the_band_gap_in_HLE17_in_eV": 0}, "notes_on_the_results": {"notes": ["Band gap in HLE17, by VASP, on the structure that r²SCAN gave: 6.73 eV, direct, at Γ.", "Band gap in r²SCAN itself, by our DFT code in the ground state: 6.32 eV, direct, at Γ."]}, "run_times": {"this_calculation": ["VASP, HLE17 ground state and band-edge search (56 atoms, 12 k-points): 56 min on 16 vCPUs (Intel Xeon)."]}}